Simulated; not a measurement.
{"material": "amorphous Zr₅₂Ge₄₈ oxide", "family": "optical oxide films and glasses", "design": {"base": "Zr", "second": "Ge", "second_percent": 48, "third": null, "third_percent": 0, "fourth": null, "fourth_percent": 0}, "nominal_atomic_percent": {"Ge": 16.0, "O": 66.67, "Zr": 17.33}, "method": "One cell of this glass, which learned potentials quenched from the melt and DFT then relaxed. One cell's values scatter about the glass's. Springs kept the hot anions from pairing. So fast a quench leaves more disorder than a real glass has, and the composition may really crystallise or unmix. VASP then calculated the cells in r²SCAN+rVV10 at one k-point, without spin. A cell counts as relaxed if no force is over 0.15 eV/Å. A learned potential proposes how the ions follow a strain or a field, and directions in which it slides are pinned. That can leave one cell's modulus a fifth too high. The moduli are Voigt's averages, an upper bound. Neighbours are counted within 1.32 times the cation's usual distance to its three nearest anions, and their means are over the cations. The mean bond length averages each kind of bond's median. The formation energy is from the elements' crystals and molecules, whose runs had their own cutoff and k-meshes, with no correction. The electrons' responses are plain r²SCAN's. The spectrum is of independent electrons on a finer mesh, with the empty bands raised by HSE06's shift. Tauc's line is fitted where α is 30,000 to 200,000 per cm, and no gap is given where it ends well below the cells' lowest transitions. The index is at 633 nm, from ε∞ in a finite field, with that spectrum's dispersion.", "check_against_measurements": {"summary": "Against measurements on dense films and bulk glasses of oxides and oxynitrides, this method's mean error, and its root-mean-square error in a change, were: density 1% low and 5% (45 cases); Young's modulus 18% low and 21% (29 cases); index 1% high and 3% (34 cases); dielectric constant κ 3% low and 37% (76 cases); Tauc gap 13% low and 23% (31 cases, and 1 with no value). Over amorphous materials of all sorts, they were 1% high and 2% for 50 bond lengths, and 1% high and 13% for 53 coordination numbers. No formation energy or thermal conductivity was compared.", "properties": {"density": {"bar": "met", "least_change_taken_as_resolved": "12%"}, "Young's modulus": {"bar": "missed, with an error in a change of 21% (23% among films), against a bar of 11% and 64% for predicting no change", "least_change_taken_as_resolved": "26%"}, "refractive index": {"bar": "missed, with an error in a change of 4.1% among films, against a bar of 3.5% and 19% for predicting no change", "least_change_taken_as_resolved": "7%"}, "dielectric constant κ": {"bar": "missed, with an error in a change of 37% (45% among films), against a bar of 15% and 90% for predicting no change", "least_change_taken_as_resolved": "57%"}, "Tauc gap": {"bar": "missed, with an error in a change of 23%, against a bar of 9% and 39% for predicting no change", "least_change_taken_as_resolved": "26%"}, "mean bond length": {"bar": "missed, with an error in a change of 2.7% among films, against a bar of 2% and 22% for predicting no change", "least_change_taken_as_resolved": "4%"}, "mean coordination number": {"bar": "missed, with an error in a change of 13% (15% among films), against a bar of 10% and 69% for predicting no change", "least_change_taken_as_resolved": "17%"}}}, "known_limit": "In the comparison with measurements, five of nine films with much La or Zr had a calculated κ of 1.6 to 1.8 times the measured one, though two of LaLuO₃ had a third too little. So a rise in κ that comes from adding either may not be real.", "atoms_in_the_cell": {"Ge": 16, "O": 66, "Zr": 17}, "density_g_per_cm3": 4.992, "mean_coordination": 5.667, "mean_bond_length_angstrom": 1.995, "formation_energy_ev_per_atom": -2.721, "failures": ["It gave no elastic constants. They came out unstable, which this method's noise can cause."], "structure_from_the_learned_potential": {"cubic_cell_side_angstrom": 10.861, "positions_angstrom": {"Ge": [[10.591, 4.62, 8.066], [9.743, 7.451, 7.04], [2.139, 1.354, 0.436], [10.014, 2.827, 10.73], [3.486, 4.941, 5.545], [3.865, 9.769, 3.852], [4.965, 0.057, 1.507], [0.08, 0.11, 2.403], [4.595, 8.173, 0.967], [2.345, 7.921, 9.394], [0.392, 3.817, 5.197], [0.647, 10.575, 9.49], [4.3, 5.375, 2.377], [8.657, 10.145, 7.991], [9.0, 10.236, 4.641], [4.381, 0.216, 6.457]], "O": [[5.128, 1.624, 5.718], [10.612, 10.744, 4.129], [7.227, 10.142, 9.092], [6.123, 7.302, 7.949], [7.062, 2.876, 6.369], [7.21, 4.621, 7.978], [0.453, 4.091, 0.184], [9.269, 3.589, 1.31], [5.086, 8.707, 4.49], [2.843, 8.04, 0.227], [0.9, 0.464, 7.949], [3.8, 7.063, 2.252], [1.56, 5.164, 5.521], [10.825, 6.981, 0.761], [6.038, 5.718, 2.382], [7.612, 3.875, 4.146], [3.518, 8.683, 8.385], [4.954, 9.742, 10.848], [8.461, 8.886, 0.698], [2.147, 10.687, 10.414], [2.262, 6.203, 9.214], [3.739, 4.567, 3.833], [6.704, 4.157, 0.084], [0.545, 6.747, 3.396], [4.699, 4.256, 9.21], [1.88, 5.574, 1.488], [5.14, 0.301, 3.305], [6.694, 6.704, 4.846], [9.96, 4.043, 6.483], [4.071, 4.386, 0.939], [2.806, 2.665, 10.21], [0.556, 9.466, 1.671], [9.731, 10.254, 9.623], [1.094, 2.345, 5.752], [8.829, 0.959, 7.506], [3.752, 1.229, 7.772], [3.913, 1.392, 1.005], [8.176, 6.429, 10.187], [8.924, 8.33, 8.306], [5.396, 9.725, 6.969], [3.427, 6.743, 5.781], [1.245, 3.855, 8.412], [6.078, 2.809, 2.406], [0.754, 8.705, 9.357], [5.277, 7.259, 10.389], [0.338, 8.1, 6.362], [5.301, 5.021, 6.172], [3.322, 3.57, 6.635], [10.43, 6.314, 8.317], [0.371, 1.529, 10.466], [9.529, 3.732, 9.159], [9.431, 0.605, 1.672], [6.12, 2.136, 8.968], [6.073, 8.492, 1.91], [6.392, 0.846, 0.76], [3.668, 9.662, 2.052], [1.404, 1.259, 2.077], [2.32, 8.636, 3.847], [10.748, 3.99, 3.591], [8.915, 6.394, 5.995], [8.582, 1.811, 10.226], [8.501, 8.873, 3.699], [3.18, 10.564, 5.301], [8.856, 9.533, 6.27], [8.677, 5.979, 2.397], [7.906, 0.705, 4.405]], "Zr": [[7.46, 4.24, 2.055], [5.197, 3.228, 7.427], [6.503, 1.997, 4.263], [5.328, 7.542, 6.037], [5.161, 2.821, 10.798], [6.47, 5.738, 9.558], [1.487, 7.286, 5.036], [2.343, 4.698, 10.526], [1.62, 7.804, 1.91], [10.68, 5.198, 1.95], [1.903, 2.117, 7.536], [8.16, 10.831, 0.29], [5.472, 8.968, 8.985], [7.363, 7.468, 2.979], [8.004, 2.525, 8.321], [7.489, 4.963, 5.841], [9.565, 7.843, 10.346]]}}, "structure_relaxed_by_dft": {"cubic_cell_side_angstrom": 10.783, "positions_angstrom": {"Ge": [[10.527, 4.615, 8.039], [9.662, 7.462, 6.986], [2.162, 1.312, 0.458], [9.955, 2.798, 10.703], [3.457, 4.893, 5.488], [3.777, 9.718, 3.831], [4.946, 10.775, 1.511], [0.079, 0.125, 2.419], [4.522, 8.16, 0.915], [2.303, 7.837, 9.263], [0.375, 3.73, 5.208], [0.628, 10.479, 9.473], [4.02, 5.371, 2.258], [8.574, 10.064, 7.981], [8.936, 10.172, 4.642], [4.373, 0.216, 6.401]], "O": [[5.09, 1.639, 5.662], [10.566, 10.637, 4.148], [7.14, 10.088, 9.073], [6.077, 7.242, 7.881], [7.045, 2.862, 6.298], [7.191, 4.607, 7.884], [0.559, 3.997, 0.284], [9.199, 3.619, 1.321], [4.996, 8.619, 4.414], [2.797, 7.93, 0.181], [0.88, 0.417, 7.915], [3.784, 7.144, 2.269], [1.519, 5.101, 5.513], [0.077, 6.838, 0.732], [5.88, 5.766, 2.25], [7.519, 3.862, 4.058], [3.466, 8.614, 8.244], [4.777, 9.725, 10.684], [8.401, 8.739, 0.788], [2.145, 10.553, 10.375], [2.264, 6.12, 9.069], [3.721, 4.515, 3.785], [6.725, 4.09, 0.006], [0.566, 6.671, 3.354], [4.672, 4.258, 9.113], [2.105, 5.47, 1.563], [5.105, 0.311, 3.302], [6.714, 6.689, 4.766], [9.851, 3.976, 6.488], [4.107, 4.307, 0.834], [2.823, 2.555, 10.042], [0.473, 9.402, 1.619], [9.634, 10.141, 9.627], [1.078, 2.267, 5.778], [8.797, 0.936, 7.458], [3.774, 1.171, 7.763], [3.897, 1.384, 1.055], [8.121, 6.345, 10.163], [8.804, 8.249, 8.299], [5.417, 9.652, 6.872], [3.385, 6.697, 5.72], [1.243, 3.814, 8.396], [6.034, 2.796, 2.274], [0.71, 8.609, 9.29], [5.27, 7.239, 10.319], [0.378, 8.112, 6.395], [5.278, 5.02, 6.091], [3.308, 3.53, 6.595], [10.346, 6.304, 8.284], [0.385, 1.481, 10.419], [9.483, 3.738, 9.16], [9.333, 0.636, 1.728], [6.115, 2.113, 8.876], [5.959, 8.745, 1.847], [6.336, 0.815, 0.714], [3.51, 9.662, 2.038], [1.407, 1.263, 2.101], [2.235, 8.599, 3.852], [10.639, 3.901, 3.601], [8.962, 6.347, 5.897], [8.531, 1.774, 10.173], [8.39, 8.85, 3.661], [3.119, 10.518, 5.289], [8.784, 9.414, 6.253], [8.607, 6.006, 2.378], [7.864, 0.733, 4.408]], "Zr": [[7.344, 4.316, 1.987], [5.199, 3.222, 7.353], [6.431, 1.989, 4.172], [5.31, 7.464, 5.954], [5.207, 2.723, 10.756], [6.404, 5.694, 9.458], [1.443, 7.229, 5.04], [2.409, 4.591, 10.356], [1.63, 7.808, 1.911], [10.633, 5.142, 1.984], [1.926, 2.054, 7.557], [8.105, 10.708, 0.344], [5.402, 8.933, 8.891], [7.259, 7.502, 2.851], [7.993, 2.533, 8.258], [7.49, 4.94, 5.751], [9.521, 7.729, 10.31]]}}, "run_times": ["melt and quench on the learned potential PET-MAD-S 1.6 (with VASP's single points, to correct its pressure), 6 runs (99 to 102 atoms): 4,159 to 13,080 s each on 4 vCPUs (AMD EPYC, Intel Xeon).", "r²SCAN+rVV10 relaxation in VASP, 6 runs (99 to 102 atoms): 608 to 2,690 s each on 16 vCPUs (AMD EPYC).", "r²SCAN response to a field in VASP, 4 runs (99 to 102 atoms): 1,537 to 2,656 s each on 16 vCPUs (AMD EPYC, Intel Xeon).", "r²SCAN+rVV10 force constants in VASP, 4 runs (99 to 102 atoms): 868 to 1,344 s each on 16 vCPUs (AMD EPYC, Intel Xeon).", "r²SCAN+rVV10 elastic constants in VASP, 5 runs (99 to 102 atoms): 1,172 to 6,658 s each on 16 vCPUs (AMD EPYC).", "HSE06 levels in VASP, 4 runs (99 to 102 atoms): 183 to 361 s each on 16 vCPUs (AMD EPYC, Intel Xeon).", "r²SCAN optical spectrum in VASP, 4 runs (99 to 102 atoms): 819 to 1,530 s each on 16 vCPUs (AMD EPYC).", "r²SCAN+rVV10 elastic constants in VASP, with no result: 1,915 s on 16 vCPUs (AMD EPYC)."]}